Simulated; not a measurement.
{"formula": "Sc2O3", "space_group": "C2/m", "property": "large polarons", "method": {"name": "r²SCAN, by Fröhlich's model and Feynman's solution of it, from the band masses, the Born charges and the vibrations at Γ", "program": "dft", "known_error": "In our tests on six simple semiconductors and halides, the electrons' coupling lay within 20% of the value that follows from measurements in five (listed by Devreese, arXiv:cond-mat/0004497) and was half of it in CuCl (whose measured phonon we took from memory), and holes, edges of d or f bands and compounds of Pb, Bi or Po weren't tested."}, "notes": ["Masses are in electron masses, at the polar phonons' energy from each band edge, and α is the Fröhlich coupling. The model leaves out short-range forces, which can trap a carrier whatever its α.", "Here k is in the reciprocal vectors of the cell that is given.", "The remaining notes are on the crystal's structure and ground state.", "The gap in r²SCAN is typically 20 to 30% too narrow, by our tests."], "caution": "The crystal's structure or ground state is in some doubt; see the notes after the results.", "structure": {"cell": {"a": 13.245, "b": 3.192, "c": 7.995, "beta": 100.6}, "sites": [["Sc", "4i", 0.1358, 0, 0.4866], ["Sc", "4i", 0.1918, 0, 0.1366], ["Sc", "4i", 0.4689, 0, 0.184], ["O", "2a", 0, 0, 0], ["O", "4i", 0.033, 0, 0.6586], ["O", "4i", 0.2908, 0, 0.3786], ["O", "4i", 0.3263, 0, 0.0349], ["O", "4i", 0.3741, 0, 0.7206]], "relaxed_in": "r²SCAN", "starting_structure": "a calculated one from the Open Quantum Materials Database"}, "values": {"electron_frohlich_coupling": 3.71, "electron_polaron_binding_meV": 306, "electron_polaron_mass_m_e": 8.8, "hole_frohlich_coupling": 3.2, "hole_polaron_binding_meV": 262, "hole_polaron_mass_m_e": 4.7, "mean_longitudinal_polar_phonon_meV": 78}, "ground_state": {"method": "r²SCAN", "program": "dft", "energy_above_hull_meV_per_atom": 66, "magnetic_order": "none"}, "notes_on_the_results": {"notes": ["ε∞ is 4.63 and ε₀ is 23.3, and 1/ε∞ − 1/ε₀, as a mean over directions, is 0.173. The longitudinal polar modes that screen most lie between 51 and 91 meV.", "Electrons, at the zone-boundary point k = (1, 0, 0): the conductivity mass is 3.5, and α uses ⟨√m⟩² = 2.6. Summed over the polar modes, α is 3.71, and with a mean phonon of 78 meV the length √(ħ/2mω) is 4.3 Å. The polaron is bound by 306 meV, and its mass is 8.8. So heavy a carrier, with so short a length, may really be a small polaron, which this model doesn't describe. The band is no ellipsoid, and by a rough estimate its warping could change the polaron's mass by a tenth to a fifth.", "Holes, at Γ: the conductivity mass is 2.2, and α uses ⟨√m⟩² = 1.9. Summed over the polar modes, α is 3.20, and with a mean phonon of 78 meV the length √(ħ/2mω) is 5.0 Å. The polaron is bound by 262 meV, and its mass is 4.7. With the band's anisotropy, the coupling adds to the polaron's mass, to first order, as α = 3.57 would in a round band. By direction and band, the masses run from about 0.86 to 3.8 or more, so one mass stands for them only roughly. So heavy a carrier, with so short a length, may really be a small polaron, which this model doesn't describe.", "Each band within 0.12 eV of an edge is calculated out to 0.4 Å⁻¹ from it, and interpolated smoothly between the calculated directions. The conductivity mass is from the carriers' mean squared speed in those bands, by Boltzmann's weights. Their kT is set to two fifths of the phonons' energy, so that a parabolic band's current would be carried at that energy.", "For the coupling and the range of masses, a band is taken as a parabola in each direction, which understates α and the polaron's mass where it flattens further out. Where it doesn't reach the phonons' energy, the parabola is fitted where it comes nearest to that, and is rough. In the coupling, a split-off band counts by its Boltzmann factor at 300 K, or is left out if it's over 0.04 eV away and flat in some direction. A polaron's mass is the conductivity mass times the factor that Feynman's whole solution gives for the ellipsoid that best fits its band.", "The remaining notes are on the crystal's structure and ground state.", "The crystal lies 66 meV per atom above another structure of this formula, a measured one (COD 4501808) in space group Ia-3."]}, "run_times": {"this_property": ["r²SCAN DFPT Γ-point phonons, permittivity and Born charges with their ground state (15 atoms, 60 k-points, 80-point k-mesh for the field's response in a reduced basis): 5.8 min on 16 vCPUs (AMD EPYC).", "r²SCAN single point with band energies, 2 runs (15 atoms, 60 k-points, bands at 105 k-points): 3 to 4 s each on 16 vCPUs (AMD EPYC).", "r²SCAN single point with band energies, 2 runs (15 atoms, 60 k-points): 4 s (bands at 1 k-point) and 5 s (bands at 15 k-points) on 4 vCPUs (AMD EPYC).", "Together these used 95 vCPU-minutes."]}}